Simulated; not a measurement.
{"formula": "Ba6IrO2", "space_group": "C2/c", "property": "surface energy and work function", "of": {"face": "(1 1 0)", "terminations": ["Ba, with Ba at 2.00 Å beneath it as cut", "Ba, with Ir at 0.95 Å beneath it as cut"]}, "method": {"name": "r²SCAN+rVV10 on a slab", "program": "dft", "known_error": "In our r²SCAN tests on four faces of Fe and Ni, work functions were 0.25 to 1.0 eV too low, and Fe's mean surface energy matched measurement; other magnets' are untested."}, "notes": ["The slab was started in the crystal's magnetic order, and no other was tried at the face.", "The surface stress is rough: in our test on one face of a metal, it went from 0.8 to 1.9 N/m with the mesh and the thickness.", "Layers, chains or molecules can stay where the learned potential left them, with forces under the limit, so the outer atoms' moves are unsure.", "The cut isn't flat, but goes round some atoms.", "The cut breaks 2.6 Ba–Ir (3.19 Å) bonds per nm², for the two new faces together.", "The slab's two sides differ, so its energy and stress are their means, and any pair of numbers is in the order of the terminations.", "The slab is bare and stoichiometric. A learned potential (PET-OMat) chose its cut and starting positions, from which r²SCAN+rVV10 relaxed it, with its middle held. A reconstruction may have been missed, and no other thickness was tried.", "The values leave out spin–orbit coupling.", "The remaining notes are on the crystal's structure and ground state.", "r²SCAN+rVV10 can give a metal moments that are too large, or that the real one lacks, and can choose the wrong order."], "caution": "Some of these results are doubtful; see the notes after them.", "structure": {"cell": {"a": 15.711, "b": 13.194, "c": 7.849, "beta": 109.53}, "sites": [["Ba", "8f", 0.1023, 0.0672, 0.4811], ["Ba", "8f", 0.1162, 0.4321, 0.6346], ["Ba", "8f", 0.1175, 0.2553, 0.1134], ["Ir", "4e", 0, 0.4122, 0.25], ["O", "8f", 0.0686, 0.0844, 0.1366]], "relaxed_in": "r²SCAN+rVV10", "starting_structure": "a calculated one from the Alexandria database", "slab": {"atoms": 36, "thickness_A": 19.7, "surface_cell": {"a": 7.85, "b": 10.26, "gamma": 75.2}}}, "values": {"mean_surface_energy_J_per_m2": 0.32, "work_function_eV": [2.23, 2.4], "mean_tensile_surface_stress_averaged_over_directions_N_per_m": 0.3, "outer_atoms_move_out_from_slab_middle_A": [{"Ba": -0.26}, {"Ba": -0.51}]}, "ground_state": {"method": "r²SCAN+rVV10", "program": "dft", "energy_above_hull_meV_per_atom": 83, "magnetic_order": "ferromagnetic", "kind_of_order_is_decided_in_this_method": false}, "notes_on_the_results": {"notes": ["Relaxing moves Ir atoms by up to 2.4 Å, so the values are of a face that has rearranged, and may no longer end as it was cut."]}, "run_times": {"this_property": ["The learned potential PET-OMat, first guess at the structure, which DFT may not use (18 atoms): 8 s on 4 vCPUs (AMD EPYC).", "The learned potential PET-OMat, screening and relaxations of candidate slabs, 3 runs (at most 96 atoms): from 94 s (1 face) to 5.7 min (15 faces) on 16 vCPUs, summing to 9.3 min.", "r²SCAN+rVV10 relaxation in a fixed cell, 2 runs (36 atoms, spin-polarised, cell with vacuum): 4.2 min (15 k-points, 6 steps) and 19 min (20 k-points, 7 steps) on 16 vCPUs (Intel Xeon).", "r²SCAN+rVV10 relaxation in a fixed cell (54 atoms, 10 k-points, spin-polarised, cell with vacuum, 8 steps): 50 s on one H100 GPU.", "r²SCAN+rVV10 single point, 3 runs (spin-polarised): from 3.6 min (18 atoms, 294 k-points) to 18 min (36 atoms, 42 k-points, cell with vacuum) on 16 vCPUs, summing to 31 min.", "r²SCAN+rVV10 single point (54 atoms, 21 k-points, spin-polarised, cell with vacuum): 15 min on 32 vCPUs (AMD EPYC).", "r²SCAN+rVV10 single point (18 atoms, 315 k-points, spin-polarised): 14 s on one H100 GPU.", "r²SCAN+rVV10 single point (18 atoms, 315 k-points, spin-polarised): 6.7 min on 16 vCPUs (AMD EPYC).", "Together these used 27 vCPU-hours and 64 s of an H100.", "These runs were for 3 cuts of its faces together."]}}